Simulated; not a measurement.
{"layers_of": "tmm", "formula": "C4H6", "series": "Only the coverage changes.", "abbreviations": {"tmm": "trimethylenemethane, C4H6"}, "face": "Ru(10-11)", "about": "Part of a network of reactions for the thermal atomic layer deposition of Ru on itself. The slab was cut from the crystal at rev-vdW-DF2's lattice (a = 2.711, c = 4.276 Å), and is 6.5 Å thick, with its lowest 50% of atoms held. In rev-vdW-DF2 its surface energy is 10% above that of the lowest face that was tried, (0001). In rev-vdW-DF2's tests of this slab with Cl, CO and an adatom, a finer k-mesh than the energies' moved an energy of adsorption by up to 0.02 eV (1.0%), a wider cell (where the site was the same) by 0.008 eV (0.4%), and more held layers by 0.09 eV (4.8%), where the percentages are of those energies' mean size.", "method": "Plane-wave PAW DFT in our DFT code. rev-vdW-DF2 made the structures and vibrations, from starts that learned potentials proposed, and r²SCAN+rVV10, optB88-vdW and RPBE are single points on those structures. optB88-vdW is close kin to rev-vdW-DF2, so their agreement shows little. RPBE has no dispersion, so it binds large fragments too weakly, to the slab and to each other. A star marks what is adsorbed. Energies are electronic, with no zero-point energy unless they say so. PET-MAD ran with D3 dispersion. The slab is Ru56, with its lowest 28 atoms held, in a cell of 0.93 nm² by 25 Å, with a dipole correction. Its k-mesh is 2×2 shifted for structures and 3×3 for energies, which are extrapolated from a Gaussian smearing of 0.2 eV. Each energy had a search for lower electronic states. rev-vdW-DF2's also tested for a magnet, and the other methods have spin only where it found one. Each layer is the lowest that was found with every copy whole and touching the slab, and with no atom of the slab over about 1.8 Å from its site. It has to repeat with the cell, so an order that doesn't fit is missed. Copies may not come within bonding distance, of about 1.25 single bonds, except by metal, Si or B atoms, or as bare P. Nothing here tests a layer against breaking up, or against a compound of the film.", "known_errors": ["Against 9 binding energies of H, O and small molecules on Ru, Rh and Ir, derived from measurements, the mean absolute error was 0.33 eV (29% of the mean size) in rev-vdW-DF2, 0.49 (43%) in r²SCAN+rVV10, 0.33 (29%) in optB88-vdW and 0.29 (25%) in RPBE. In rev-vdW-DF2, all of them were too strong. RPBE's error is mostly that of NH₃ and two alkanes, which it binds too weakly or not at all. In rev-vdW-DF2, 7 differences between them of over 0.2 eV (0.61 on average) were 25% off, and 100% had the right sign. So rev-vdW-DF2 missed our pass mark (0.2 eV and 25%, with differences under 50% off and 85% right in sign). Trends between faces are barely tested. No measured case had a halogen, a precursor or a large ligand, or was on Mo or a compound.", "Against the 7 densest layers seen in vacuum on Ru and Rh, the mean absolute error was 0.10 of a layer (17% of the mean size) in rev-vdW-DF2, 0.14 (23%) in r²SCAN+rVV10, 0.10 (17%) in optB88-vdW and 0.08 (14%) in RPBE. Ours end where one more molecule binds by under 30 kT, partly at assumed temperatures, and Cl's and Br's were 56% and 31% too dense in rev-vdW-DF2, though slow sticking may limit the measured ones. Against 2 measured falls of binding with coverage on Ru, the mean absolute error was 0.18 eV (41% of the mean size) in rev-vdW-DF2, 0.15 (34%) in r²SCAN+rVV10, 0.18 (40%) in optB88-vdW and 0.07 (16%) in RPBE. So rev-vdW-DF2 met our pass mark (20% in the layers, and 0.2 eV and 50% in the falls). No measured case was of a large ligand, or on Mo or a compound.", "For 42 random fragments and faces, a search twice as long from another seed differed by 0.010 eV a copy on average over 216 counts (4% of their mean change with coverage), and 0.24 at worst, where no atom of the slab had moved by over 0.8 Å. Where one had, it was 0.037 eV a copy on average over 69 counts (11% of their mean change with coverage), and 0.23 at worst.", "In 54 random cases with no spin in the narrower cells, VASP's r²SCAN+rVV10 gave the changes in a copy's mean energy with coverage within 0.011 eV of this program's on average (2.4% of their mean size), and 0.05 eV at worst."], "search": "At each count the learned potential PET-MAD began 48 to 128 relaxations, of ordered and random arrangements and of changes to the lowest. Another learned potential also ranked the lowest, with short anneals. DFT relaxed up to 5 of each count, and a lower one may exist.", "reaction": "4 CH4(g) → tmm* + 5 H2(g)", "how_to_read": "A further copy's energy is the mean for those added since the row before. Structures have z from the clean slab's highest atom, and leave out H. Distances between copies leave out H.", "clean_face_in_rev-vdW-DF2": {"sides_Å": [[9.76, 0.0], [-4.88, 9.49]], "repeats_of_its_smallest_cell": 7, "work_function_eV": 5.2, "highest_atoms_Å": "Ru 1.23 8.14 -2.28; Ru 1.23 5.43 -2.28; Ru 6.10 6.79 -2.28; Ru 1.23 2.72 -2.28; Ru 6.10 4.07 -2.28; Ru 1.23 0.01 -2.28; Ru 6.10 1.36 -2.28; Ru 3.48 6.78 -1.94; Ru 3.48 4.07 -1.94; Ru -1.40 5.43 -1.94; Ru 3.48 1.36 -1.94; Ru -1.40 2.72 -1.94; Ru -1.40 8.14 -1.94; Ru 8.35 0.00 -1.94; Ru 0.13 6.78 -0.28; Ru 0.13 4.07 -0.28; Ru 5.01 5.43 -0.28; Ru 0.13 1.36 -0.29; Ru 5.01 2.72 -0.28; Ru 5.01 8.14 -0.29; Ru 5.01 0.01 -0.28; Ru 2.35 8.14 0.00; Ru 2.35 5.43 0.00; Ru -2.53 6.78 0.00; Ru 2.35 2.72 0.00; Ru 7.22 4.07 0.00; Ru 2.35 0.01 0.00; Ru 7.22 1.36 0.00"}, "layers": [{"copies": 1, "per_nm²": 1.1, "each_further_copy_eV": {"rev-vdW-DF2": 2.02, "r²SCAN+rVV10": 2.21, "optB88-vdW": 2.12, "RPBE": 3.81, "range": "1.79 eV, 70% of their mean size (0.19 eV without RPBE)", "signs": "agree"}, "in_rev-vdW-DF2": {"copies_by_their_bonds": {"C to 1 Ru; C to 2 Ru (×3)": 1}, "bonds_to_the_slab_Å": {"C–Ru": "2.15 to 2.53"}, "mean_bader_charge_e": -0.52, "work_function_eV": 4.5, "largest_move_of_a_slab_atom_Å": 0.12, "structure_Å": "C 6.39 9.50 2.10; C 4.95 9.50 1.84; C 4.22 10.76 1.73; C 4.22 8.24 1.73"}}, {"copies": 2, "per_nm²": 2.2, "each_further_copy_eV": {"rev-vdW-DF2": 2.39, "r²SCAN+rVV10": 2.59, "optB88-vdW": 2.52, "RPBE": 4.36, "range": "1.97 eV, 66% of their mean size (0.20 eV without RPBE)", "signs": "agree"}, "mean_of_all_copies_eV": {"rev-vdW-DF2": 2.2, "r²SCAN+rVV10": 2.4, "optB88-vdW": 2.32, "RPBE": 4.09}, "in_rev-vdW-DF2": {"copies_by_their_bonds": {"C to 1 Ru (×2); C to 2 Ru (×2)": 1, "C to 1 Ru (×3)": 1}, "bonds_to_the_slab_Å": {"C–Ru": "2.15 to 2.50"}, "to_the_nearest_other_copy_Å": "3.69", "mean_bader_charge_e": -0.59, "work_function_eV": 4.03, "largest_move_of_a_slab_atom_Å": 0.1, "structure_Å": "C -1.78 2.78 1.71; C -0.33 3.07 1.76; C 0.14 4.41 1.96; C 0.67 1.98 1.69; C 6.48 6.82 2.12; C 5.04 6.77 1.87; C 4.27 8.00 1.75; C 4.35 5.50 1.76"}}, {"copies": 3, "per_nm²": 3.2, "each_further_copy_eV": {"rev-vdW-DF2": 2.53, "r²SCAN+rVV10": 2.76, "optB88-vdW": 2.52, "RPBE": 4.48, "range": "1.96 eV, 64% of their mean size (0.24 eV without RPBE)", "signs": "agree"}, "mean_of_all_copies_eV": {"rev-vdW-DF2": 2.31, "r²SCAN+rVV10": 2.52, "optB88-vdW": 2.39, "RPBE": 4.22}, "in_rev-vdW-DF2": {"copies_by_their_bonds": {"C to 1 Ru (×3); C to 2 Ru; H to 1 Ru": 2, "C to 1 Ru (×3); C to 2 Ru": 1}, "bonds_to_the_slab_Å": {"C–Ru": "2.15 to 2.47", "H–Ru": "2.00 to 2.01"}, "to_the_nearest_other_copy_Å": "3.00 to 3.77", "mean_bader_charge_e": -0.57, "work_function_eV": 3.92, "largest_move_of_a_slab_atom_Å": 0.1, "structure_Å": "C -1.13 7.09 1.67; C -1.12 8.54 1.92; C -2.33 9.22 2.23; C 0.15 9.23 1.90; C 2.53 5.44 2.23; C 3.75 4.75 1.88; C 3.74 3.28 1.67; C 5.04 5.43 1.89; C -1.12 3.67 1.67; C -1.12 2.21 1.90; C 0.15 1.51 1.90; C -2.33 1.53 2.23"}}, {"copies": 4, "per_nm²": 4.3, "each_further_copy_eV": {"rev-vdW-DF2": 4.55, "r²SCAN+rVV10": 4.87, "optB88-vdW": 4.57, "RPBE": 6.45, "range": "1.90 eV, 37% of their mean size (0.32 eV without RPBE)", "signs": "agree"}, "mean_of_all_copies_eV": {"rev-vdW-DF2": 2.87, "r²SCAN+rVV10": 3.11, "optB88-vdW": 2.94, "RPBE": 4.78}, "in_rev-vdW-DF2": {"copies_by_their_bonds": {"C to 2 Ru (×2); H to 1 Ru (×2)": 2, "C to 1 Ru (×4)": 1, "C to 1 Ru (×3); C to 2 Ru; H to 1 Ru": 1}, "bonds_to_the_slab_Å": {"C–Ru": "2.14 to 2.53", "H–Ru": "1.83 to 1.97"}, "to_the_nearest_other_copy_Å": "3.11 to 3.18", "mean_bader_charge_e": -0.54, "work_function_eV": 4.08, "largest_move_of_a_slab_atom_Å": 0.15, "structure_Å": "C 7.19 1.36 2.20; C 6.45 2.58 2.09; C 7.10 3.86 2.17; C 5.02 2.56 1.90; C 3.80 5.62 1.74; C 3.49 6.87 2.45; C 3.82 8.10 1.71; C 2.92 6.89 3.68; C 2.21 2.30 3.59; C 1.56 2.31 2.40; C 1.23 3.59 1.70; C 1.09 1.07 1.73; C -1.07 9.05 1.63; C -1.18 7.60 1.88; C 0.05 6.82 1.89; C -2.43 7.05 2.26"}}, {"copies": 5, "per_nm²": 5.4, "each_further_copy_eV": {"rev-vdW-DF2": 8.03, "r²SCAN+rVV10": 8.46, "optB88-vdW": 7.75, "RPBE": 9.59, "range": "1.84 eV, 22% of their mean size (0.71 eV without RPBE)", "signs": "agree"}, "mean_of_all_copies_eV": {"rev-vdW-DF2": 3.9, "r²SCAN+rVV10": 4.18, "optB88-vdW": 3.9, "RPBE": 5.74}, "in_rev-vdW-DF2": {"copies_by_their_bonds": {"C to 1 Ru": 1, "C to 2 Ru (×2); H to 1 Ru (×2)": 1, "C to 1 Ru; C to 2 Ru; H to 1 Ru": 1, "C to 1 Ru (×2)": 1, "C to 1 Ru (×4)": 1}, "bonds_to_the_slab_Å": {"C–Ru": "2.10 to 2.37", "H–Ru": "1.76 to 1.86"}, "to_the_nearest_other_copy_Å": "2.69 to 3.08", "mean_bader_charge_e": -0.43, "work_function_eV": 4.15, "moment_of_the_cell_μB": 0.96, "largest_move_of_a_slab_atom_Å": 0.35, "structure_Å": "C 2.52 6.22 3.96; C 1.58 7.17 3.60; C 1.38 7.83 2.23; C 0.66 7.59 4.57; C 8.38 0.20 3.80; C 8.69 0.06 2.49; C 8.88 -1.23 1.80; C 8.88 1.24 1.64; C 2.06 2.76 2.11; C 1.03 3.72 2.59; C 0.79 4.84 1.67; C 0.41 3.60 3.78; C -1.31 9.58 1.82; C -2.19 8.66 2.57; C -2.27 7.26 2.12; C -2.89 9.08 3.66; C 7.39 4.19 2.24; C 6.03 3.92 1.95; C 5.01 4.96 1.86; C 5.64 2.53 1.73"}}], "denser_layers": "The search stopped once further copies bound over 3.5 eV more weakly than a lone one on PET-MAD. Beyond 4 in the cell further copies bind over 3.5 eV more weakly than a lone one in rev-vdW-DF2, so those rows are forced packings. A real layer may saturate well before that.", "whether_the_methods_agree_on_further_copies": {"margin_eV": 0.05, "on_each_member's_sign": {"agree": 5, "disagree": 0}, "on_each_pair's_order": {"agree": 9, "disagree": 0, "too_close_to_tell": 1}}, "run_times": ["a search for a fragment's layers with the learned potential PET-MAD (126 atoms): 1,838 s on 16 vCPUs (AMD EPYC).", "anneals by molecular dynamics, and relaxations with a learned potential, and not DFT, 5 runs (66 to 106 atoms): 95 to 125 s each on one shared H100.", "relaxations with a learned potential, and not DFT, 5 runs (66 to 106 atoms): 2 to 3 s each on one shared H100.", "rev-vdW-DF2 relaxation of a slab in our DFT code, 22 runs (56 to 106 atoms): 27 to 721 s each on 16 vCPUs (AMD EPYC, Intel Xeon).", "rev-vdW-DF2 single point on a slab in our DFT code, with a search for lower electronic states, 7 runs (56 to 106 atoms): 19 to 855 s each on 16 vCPUs (AMD EPYC, Intel Xeon).", "r²SCAN+rVV10 single point on a slab in our DFT code, with a search for lower electronic states, 5 runs (56 to 96 atoms): 107 to 194 s each on 16 vCPUs (AMD EPYC).", "optB88-vdW single point on a slab in our DFT code, with a search for lower electronic states, 5 runs (56 to 96 atoms): 42 to 68 s each on 16 vCPUs (AMD EPYC, Intel Xeon).", "RPBE single point on a slab in our DFT code, with a search for lower electronic states, 5 runs (56 to 96 atoms): 29 to 62 s each on 16 vCPUs (AMD EPYC, Intel Xeon).", "rev-vdW-DF2 single point on a slab in our DFT code, with a search for lower electronic states (106 atoms): 292 s on 32 vCPUs (Intel Xeon).", "r²SCAN+rVV10 single point on a slab in our DFT code, with a search for lower electronic states (106 atoms): 576 s on 32 vCPUs (AMD EPYC).", "optB88-vdW single point on a slab in our DFT code, with a search for lower electronic states (106 atoms): 360 s on 32 vCPUs (Intel Xeon).", "RPBE single point on a slab in our DFT code, with a search for lower electronic states (106 atoms): 363 s on 32 vCPUs (Intel Xeon)."]}